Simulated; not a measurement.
{"formula": "KCdZnCl5", "space_group": "C2/c", "property": "Bader charges", "method": {"name": "r²SCAN+rVV10, with Bader's analysis of the density", "program": "our DFT code", "known_error": "In our tests on over 100 crystals, our DFT code's and VASP's mean charges of an element differed by 0.01 e in the median, and by about 0.3 e at most, in perchlorates, where our DFT code's match a calculation with all the electrons."}, "notes": ["A Bader charge is not an oxidation state: in a salt it's usually smaller, and in an alloy it also counts how the atoms share the space.", "Our own script averages the atoms' charges, and gives any maximum of the density on a bond between two like atoms of a non-metal or metalloid to those atoms.", "The remaining notes are on the crystal's structure and ground state.", "The gap of a halide in r²SCAN+rVV10 is typically 25 to 35% too narrow, by our tests."], "values": {"mean_charges_e": {"K": 0.88, "Cd": 1.24, "Zn": 1.18, "Cl": -0.66}, "mean_basin_volumes_Å3": {"K": 21.5, "Cd": 16.0, "Zn": 12.6, "Cl": 32.1}}, "structure": {"cell": {"a": 8.601, "b": 11.586, "c": 9.144, "beta": 112.27}, "sites": [["K", "4e", 0, 0.3518, 0.25], ["Cd", "4a", 0, 0, 0], ["Zn", "4e", 0, 0.6852, 0.25], ["Cl", "4e", 0, 0.0875, 0.25], ["Cl", "8f", 0.1237, 0.2068, 0.6192], ["Cl", "8f", 0.1805, 0.4286, 0.9443]], "relaxed_in": "r²SCAN+rVV10", "starting_structure": "a calculated one from the Alexandria database"}, "ground_state": {"method": "r²SCAN+rVV10", "program": "our DFT code", "energy_above_hull_meV_per_atom": 13, "magnetic_order": "none"}, "run_times": {"this_property": ["Our DFT code, r²SCAN+rVV10 single point with Bader charges (16 atoms, 100 k-points): 18 s on 16 vCPUs (Intel Xeon)."]}}